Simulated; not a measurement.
{"formula": "Li11TiP5", "space_group": "Cm", "property": "relaxed structure and formation energy", "method": {"name": "r²SCAN", "program": "dft", "known_error": "On compounds other than oxides and halides in our tests, it missed measured formation enthalpies by 0.06 eV per atom and volumes by 1.6% on average. Its competing phases and elements may have used any of our builds. Put on one zero, their energies agreed within 0.13 meV per atom in nine of ten, but about one magnetic run in fifty ended in another state."}, "notes": ["The hull is built from a list of measured and predicted phases of these elements, in the same method. Most of those were relaxed by a learned potential and then loosely by DFT, which in a few left the potential's cell as it was.", "In our tests the cohesive energies of 22 transition metals missed by 0.4 eV per atom on average, and a compound carries its elements' errors in proportion.", "A label such as Li1 counts that element's sites, in the structure's order."], "caution": "Some of these results are doubtful; see the notes after them.", "structure": {"cell": {"a": 13.988, "b": 4.126, "c": 10.346, "beta": 119.06}, "sites": [["Li", "2a", 0, 0, 0], ["Li", "2a", -0.0893, 0, 0.7033], ["Li", "2a", -0.0008, 0, 0.4964], ["Li", "2a", 0.1759, 0, 0.2843], ["Li", "2a", 0.2196, 0, 0.5909], ["Li", "2a", 0.1721, 0, 0.7935], ["Li", "2a", 0.3975, 0, 0.5388], ["Li", "2a", 0.395, 0, 0.0768], ["Li", "2a", 0.574, 0, 0.3827], ["Li", "2a", 0.5832, 0, 0.8774], ["Li", "2a", 0.7909, 0, 0.8238], ["Ti", "2a", 0.7953, 0, 0.1964], ["P", "2a", 0.2041, 0, 0.0605], ["P", "2a", 0.3933, 0, 0.8317], ["P", "2a", 0.5983, 0, 0.641], ["P", "2a", 0.7862, 0, 0.4192], ["P", "2a", 0.974, 0, 0.2347]], "relaxed_in": "r²SCAN", "before_relaxation": {"source": "a calculated one from the Materials Project", "space_group": "Cm", "cell": {"a": 13.777, "b": 4.113, "c": 10.27, "beta": 117.93}, "sites": [["Li", "2a", 0, 0, 0], ["Li", "2a", 0.003, 0, 0.7473], ["Li", "2a", 0.0064, 0, 0.4993], ["Li", "2a", 0.1912, 0, 0.2913], ["Li", "2a", 0.2138, 0, 0.5693], ["Li", "2a", 0.224, 0, 0.8197], ["Li", "2a", 0.4092, 0, 0.5736], ["Li", "2a", 0.4133, 0, 0.0855], ["Li", "2a", 0.5872, 0, 0.3893], ["Li", "2a", 0.6165, 0, 0.9056], ["Li", "2a", 0.8106, 0, 0.7287], ["Ti", "2a", 0.8109, 0, 0.2087], ["P", "2a", 0.2199, 0, 0.07], ["P", "2a", 0.4159, 0, 0.833], ["P", "2a", 0.6125, 0, 0.653], ["P", "2a", 0.7995, 0, 0.4338], ["P", "2a", 0.9932, 0, 0.2478]]}}, "values": {"formation_energy_eV_per_atom": -0.829, "energy_above_hull_meV_per_atom": 19, "cohesive_energy_eV_per_atom": 3.12, "band_gap_eV": 0.79, "gap_is_direct": false, "least_direct_gap_eV": 1.12, "density_g_per_cm3": 1.78, "volume_Å3_per_atom": 15.35, "magnetic_order": "none", "dimensions_of_bonding": 3, "is_polar": true, "nearest_neighbours_Å": {"Ti–P": 2.33, "Li–P": 2.43, "Li–Li": 2.49}, "neighbours": {"Li1": "7 Li at 2.59 to 2.94 Å and 4 P (1 at 2.61, 1 at 2.62 and 2 at 2.64 Å) [LiP₄ tetrahedron, angles 103 to 114°]", "Li2": "9 Li at 2.53 to 3.12 Å and 3 P (2 at 2.53 and 1 at 2.59 Å)", "Li3": "4 P (2 at 2.53, 1 at 2.55 and 1 at 2.68 Å), 7 Li at 2.66 to 2.95 Å and 1 Ti at 3.03 Å [LiP₄ tetrahedron, angles 97 to 113°]", "Li4": "4 P (1 at 2.53, 2 at 2.55 and 1 at 2.61 Å) and 5 Li at 2.77 to 2.96 Å [LiP₄ tetrahedron, angles 100 to 117°]", "Li5": "10 Li at 2.49 to 3.12 Å and 5 P (1 at 2.50, 2 at 2.87 and 2 at 3.14 Å) [1 more P at 3.62 Å]", "Li6": "7 Li at 2.49 to 3.07 Å and 4 P (2 at 2.50, 1 at 2.57 and 1 at 2.92 Å) [LiP₄ tetrahedron, uneven bonds, angles 100 to 119°]", "Li7": "3 P (1 at 2.47 and 2 at 2.52 Å) and 5 Li (2 at 2.62, 2 at 2.66 and 1 at 2.79 Å) [1 more P at 3.06 Å]", "Li8": "4 P (1 at 2.52, 2 at 2.53 and 1 at 2.59 Å), 6 Li at 2.86 to 3.09 Å and 2 Ti at 3.07 Å [LiP₄ tetrahedron, angles 99 to 116°]", "Li9": "4 P (1 at 2.53, 2 at 2.54 and 1 at 2.81 Å) and 7 Li (2 at 2.82, 1 at 2.93 and 4 at 2.96 Å) [LiP₄ tetrahedron, uneven bonds, angles 106 to 113°]", "Li10": "4 P (1 at 2.46, 1 at 2.55 and 2 at 2.76 Å) and 6 Li (2 at 2.76, 2 at 2.94 and 2 at 3.02 Å) [LiP₄ tetrahedron, uneven bonds, angles 97 to 114°]", "Li11": "3 P (1 at 2.43 and 2 at 2.49 Å) and 6 Li (4 at 2.53 to 2.59 and 2 at 2.95 Å)", "Ti": "4 P (1 at 2.33, 1 at 2.37 and 2 at 2.47 Å) and 5 Li (1 at 3.03, 2 at 3.06 and 2 at 3.07 Å) [TiP₄ tetrahedron]", "P1": "2 Ti at 2.47 Å and 6 Li at 2.53 to 2.76 Å [PTi₂Li₆ cube]", "P2": "10 Li at 2.46 to 2.92 Å", "P3": "10 Li (8 at 2.43 to 2.55 and 2 at 2.87 Å)", "P4": "1 Ti at 2.37 Å and 9 Li (7 at 2.52 to 2.81 and 2 at 3.14 Å)", "P5": "1 Ti at 2.33 Å and 7 Li at 2.53 to 2.62 Å [PTiLi₇ cube]"}, "lowest_mixture_of_other_formulas": [{"formula": "Li3P", "space_group": "P6_3/mmc", "share_of_atoms": 0.824, "formation_energy_eV_per_atom": -0.799, "structure_is_from": "the Materials Project"}, {"formula": "TiP", "space_group": "P6_3/mmc", "share_of_atoms": 0.118, "formation_energy_eV_per_atom": -1.314, "structure_is_from": "the Materials Project"}, {"formula": "LiP", "space_group": "P2_1/c", "share_of_atoms": 0.059, "formation_energy_eV_per_atom": -0.612, "structure_is_from": "the Materials Project"}], "energy_above_that_mixture_meV_per_atom": 19}, "notes_on_the_results": {"notes": ["DFT reaches this structure both by itself and after a learned potential has taken the relaxation's first steps. No distortion of lower symmetry was looked for, except any that an order of spins or orbitals brings, so the crystal may be unstable against one.", "The crystal's relaxation moved far from the starting structure.", "Through its 3 to 5 P, each Li shares a face with 0 to 1 Li, edges with 4 to 11 Li and 0 to 2 Ti, and corners with 15 to 20 Li (Li–P–Li 62 to 177°) and 0 to 3 Ti. Through its 4 P, Ti shares edges with 6 Li, and corners with 16 Li and 2 Ti (Ti–P–Ti 113°).", "The formation energy is relative to bcc Li, ω-Ti (lower in r²SCAN than its usual form) and black P (measured enthalpies usually start from red P or else from white P, which lies higher).", "No moments survive from a start with parallel spins.", "The band gap is indirect, from the zone-boundary point k = (1, 0, −0.5) to a point near k = (0.5, 0.38, 0.04). The least direct gap lies at the zone-boundary point k = (1, 0, −0.5). Here k is in the reciprocal axes of the conventional cell.", "At its size, the gap in r²SCAN is typically 20 to 40% too narrow, by our tests, and can be under half the real one."]}, "run_times": {"relaxation_and_ground_state": ["The learned potential PET-MAD, first guess at the structure, which DFT may not use (17 atoms): 15 s on 4 vCPUs (AMD EPYC).", "r²SCAN single point, 5 runs (17 atoms): from 14 s to 32 s (both of those: 36 k-points, spin-polarised) on 4 vCPUs, summing to 1.7 min.", "r²SCAN relaxation, 2 runs (17 atoms): 25 s (36 k-points, 8 steps) and 27 s (108 k-points, 6 steps) on 4 vCPUs.", "r²SCAN single point with band energies, 3 runs (17 atoms, 108 k-points): from 13 s (bands at 15 k-points) to 26 s (bands at 34 k-points) on 4 vCPUs, summing to 64 s.", "Together these used 15 vCPU-minutes."]}}